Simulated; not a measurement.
{"formula": "La2Ni3IrP4", "space_group": "P-4m2", "property": "electric field gradients and quadrupole couplings", "method": {"name": "r²SCAN", "program": "our DFT code", "known_error": "These runs use our DFT code's usual PAW data, as the ground state did."}, "notes": ["The gradients are for atoms at rest. Vzz is the tensor's principal value of largest size. A coupling is the size of eQVzz/h, for the isotope's tabulated quadrupole moment Q (Stone, IAEA, INDC(NDS)-0833, 2021). A site's number counts its element's sites in the structure's order.", "Spin–orbit coupling is left out, which can move the gradients at and beside Ir. In our tests it moved some heavy elements' by next to nothing, and Bi's in Bi₂Se₃ by over half.", "The gradients are those of the magnetic state, whose order, uneven filling of the orbitals or slight distortion can give a site a gradient or an asymmetry that the structure's symmetry forbids. Where it makes a site's atoms differ, the largest is given. An NQR line leaves out the hyperfine field of that order, which would split it.", "The gradient at Ir depends on how its open d shell is filled, which spin–orbit coupling, left out here, can change. In our tests on four salts of Fe with nearly degenerate d orbitals, the splittings were mostly 1.6 to 3 times too large.", "The remaining notes are on the crystal's structure and ground state.", "r²SCAN can give a metal moments that are too large, or that the real one lacks, and can choose the wrong order."], "caution": "Some of these results are doubtful; see the notes after them.", "structure": {"cell": {"a": 4.1, "c": 9.435}, "sites": [["La", "2g", 0, 0.5, 0.2592], ["Ni", "1a", 0, 0, 0], ["Ni", "2g", 0, 0.5, 0.6085], ["Ir", "1b", 0.5, 0.5, 0], ["P", "1c", 0.5, 0.5, 0.5], ["P", "1d", 0, 0, 0.5], ["P", "2g", 0, 0.5, 0.8635]], "relaxed_in": "r²SCAN", "starting_structure": "a calculated one from the Alexandria database"}, "values": {"sites": {"La": {"Vzz_1e21_V_per_m2": 2.07, "asymmetry": 0.95, "isotope": "139La", "quadrupole_coupling_size_MHz": 10.3, "highest_NQR_line_MHz": 1.99}, "Ni1": {"Vzz_1e21_V_per_m2": -6.94, "asymmetry": 0.0, "isotope": "61Ni", "quadrupole_coupling_size_MHz": 27.2, "highest_NQR_line_MHz": 13.6}, "Ni2": {"Vzz_1e21_V_per_m2": -0.8, "asymmetry": 0.73, "isotope": "61Ni", "quadrupole_coupling_size_MHz": 3.15, "highest_NQR_line_MHz": 1.71}, "Ir": {"Vzz_1e21_V_per_m2": -13.1, "asymmetry": 0.0, "Vzz_axis": "along c", "isotope": "191Ir", "quadrupole_coupling_size_MHz": 258, "highest_NQR_line_MHz": 129}, "P1": {"Vzz_1e21_V_per_m2": -5.61, "asymmetry": 0.0}, "P2": {"Vzz_1e21_V_per_m2": -5.58, "asymmetry": 0.0}, "P3": {"Vzz_1e21_V_per_m2": -0.72, "asymmetry": 0.32}}}, "ground_state": {"method": "r²SCAN", "program": "our DFT code", "energy_above_hull_meV_per_atom": 64, "magnetic_order": "ferromagnetic", "kind_of_order_is_decided_in_this_method": false}, "notes_on_the_results": {"notes": ["By Löwdin's projections in our DFT code, Ir's d orbitals hold 8.07 electrons, and dxy + dx²−y² − (dxz + dyz)/2 − dz² is −0.05, with z along the axis of Vzz. These counts move charge from anions to cations, so they compare only between sites with like neighbours, and to about 0.03 electron. A positive imbalance makes Vzz more positive, but uneven p orbitals, which aren't counted, often outweigh it.", "The gradient at Ir is less sure than the known error says.", "The gradient at Ni1 and Ni2 is less sure than the known error says. In our repeats of gradients over 0.3 × 10²¹ V/m² that passed our other checks, our DFT code's and VASP's sizes differed by over a quarter at 17 of 48 sites of Ni, against 4% of the sites of most other elements.", "At La, Ni1, Ni2, P1, P2 and P3, a coarser mesh of k-points may change the gradient by up to a quarter, or by 0.04 × 10²¹ V/m² where it is small.", "Where the asymmetry is near 1, Vzz's sign and axis say little.", "The remaining notes are on the crystal's structure and ground state.", "The magnetic order is undecided, since the lowest states are too close to rank with confidence."]}, "run_times": {"this_property": ["Our DFT code, r²SCAN single point with electric field gradients (10 atoms, 2,352 k-points, spin-polarised): 2.3 min on 16 vCPUs (Intel Xeon).", "Our DFT code, r²SCAN single point with electric field gradients on a coarser k-mesh as a check (10 atoms, 1,152 k-points, spin-polarised): 6.2 min on 4 vCPUs (Intel Xeon).", "Our DFT code, r²SCAN single point (10 atoms, 576 k-points, spin-polarised): 46 s on 16 vCPUs (AMD EPYC).", "Together these used 74 vCPU-minutes."]}}